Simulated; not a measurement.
{"material": "amorphous Zr₅₅Ti₄₅ oxide", "nominal_atomic_percent": {"O": 66.67, "Ti": 15.0, "Zr": 18.33}, "how_its_cells_were_made": "The learned potential PET-MAD-S 1.6 cooled 6 melts of about 100 atoms (starting temperature 3600 to 4000 K) at 79 to 88 K/ps, with its pressure corrected to DFT's, to 45% of their starting temperature, and then to 300 K in a few ps. VASP, in r²SCAN+rVV10 without spin, then relaxed each glass's atoms and volume at 0 K. Springs kept the hot anions from pairing. So fast a quench leaves more disorder than a real glass has, and the composition may really crystallise or unmix.", "cell": "Number 5 of 6. One cell's values scatter about the glass's.", "atoms_in_the_cell": {"O": 66, "Ti": 15, "Zr": 18}, "structure": {"method": "A learned potential's quench, last relaxed in r²SCAN+rVV10 by our DFT code.", "cubic_cell_side_angstrom": 10.517, "positions_angstrom": {"O": [[2.56, 8.01, 2.94], [9.23, 0.31, 9.25], [1.17, 8.14, 5.55], [3.8, 1.84, 10.13], [1.55, 3.31, 3.52], [9.56, 8.47, 6.88], [0.92, 2.32, 9.06], [9.8, 2.78, 0.42], [7.84, 8.67, 8.7], [4.67, 2.22, 7.66], [3.42, 9.24, 0.43], [5.91, 1.28, 1.16], [9.97, 1.36, 4.03], [9.18, 7.59, 0.16], [2.56, 7.88, 8.25], [5.88, 4.03, 9.59], [8.76, 5.81, 5.3], [6.95, 1.86, 3.7], [7.69, 2.31, 9.77], [2.66, 1.82, 5.71], [0.22, 6.42, 7.9], [4.71, 9.37, 7.31], [1.71, 4.77, 9.15], [3.18, 5.3, 3.86], [5.43, 10.13, 9.78], [2.63, 0.06, 8.29], [6.88, 3.75, 7.12], [8.2, 0.53, 5.5], [8.87, 2.08, 7.33], [9.46, 4.06, 8.82], [1.19, 0.23, 0.49], [1.65, 0.51, 2.97], [6.35, 9.68, 3.34], [4.39, 4.47, 1.44], [7.63, 9.29, 1.16], [9.84, 5.27, 0.38], [9.34, 0.57, 1.75], [8.09, 6.24, 7.92], [6.9, 8.77, 6.13], [1.79, 2.91, 1.02], [6.72, 0.79, 7.7], [8.46, 3.25, 5.22], [9.16, 8.95, 3.82], [5.61, 7.57, 1.31], [0.59, 8.52, 1.49], [2.06, 5.67, 6.21], [1.66, 5.4, 1.34], [3.18, 10.01, 5.36], [5.7, 5.95, 6.64], [9.71, 3.83, 2.79], [0.19, 8.82, 9.08], [6.02, 7.09, 4.15], [7.05, 6.08, 10.46], [4.19, 4.07, 6.0], [3.96, 10.14, 2.81], [6.08, 4.35, 4.07], [3.97, 5.36, 8.61], [8.49, 6.5, 2.53], [5.08, 7.52, 9.21], [0.11, 0.34, 6.72], [3.87, 2.46, 3.22], [5.22, 0.76, 5.39], [3.89, 7.43, 5.28], [0.48, 6.46, 3.76], [0.33, 3.46, 6.16], [7.25, 4.0, 1.75]], "Ti": [[9.41, 7.42, 8.69], [5.07, 5.8, 4.83], [0.7, 4.09, 10.41], [10.0, 1.84, 5.75], [2.09, 6.09, 7.95], [4.04, 9.02, 8.97], [2.71, 4.15, 2.25], [2.19, 1.24, 9.82], [9.54, 2.11, 9.1], [3.87, 0.72, 6.72], [3.11, 0.87, 3.97], [5.08, 4.27, 7.55], [7.45, 7.42, 1.25], [2.22, 9.51, 1.82], [2.3, 7.07, 4.41]], "Zr": [[1.12, 9.2, 7.3], [6.48, 7.56, 7.67], [5.43, 9.73, 1.35], [8.87, 4.47, 6.9], [8.39, 10.22, 7.39], [8.16, 4.62, 3.62], [0.17, 2.12, 2.25], [8.01, 4.2, 10.43], [5.71, 2.82, 2.47], [0.0, 6.59, 1.78], [9.73, 7.58, 5.01], [5.79, 1.61, 9.45], [5.23, 9.03, 4.92], [5.03, 5.7, 10.41], [2.24, 3.83, 5.33], [9.73, 9.64, 0.34], [8.19, 0.11, 3.38], [6.81, 2.03, 5.92]]}}, "density": {"method": "The volume that VASP's r²SCAN+rVV10 gave after the learned potential's quench.", "known_error": "It was 4% from the measured density (root mean square) in 45 oxide glasses and dense films.", "g_per_cm3": 4.88}, "thermal_conductivity": {"method": "Calculated by the harmonic theory of Allen and Feldman, in r²SCAN+rVV10 without spin, by our plane-wave PAW DFT code. That relaxed the cell's atoms again at its volume, to 0.003 eV/Å, and found its force constants by perturbation theory, at 500 eV and Γ. They were interpolated to 4×4×4 wavevectors, with the long-ranged forces of the Born charges. A mode's diffusivity sums its couplings to the others by the heat flux, and we gave that sum's delta function a Gaussian's standard deviation of 1.2 meV, which is four spacings of the lower half of the modes. The modes have Bose–Einstein statistics, and the structure is frozen at every temperature. Anharmonicity, the long free paths of sound waves, any electrons' heat and a film's interfaces are left out.", "known_error": "It usually reads low, and it failed its check on films. For about 55 bulk oxide glasses at room temperature, it gave a median 0.8 of the measured value, and 0.65 to 1.1 for eight in ten. About a quarter of those were measured as diffusivities, which we multiplied by our own heat capacities. For 19 oxide and nitride films the median was 0.8 too, but that range was 0.5 to 1.6, and it predicted the changes between one laboratory's films no better than assuming none. In–Zn and In–Ga–Zn oxides read 0.45 to 0.75, and no oxide of Hf or Zr could be checked. Other temperatures are nearly unchecked, and the cold values can be much lower still, as Si₃N₄'s was at 100 K.", "cautions": ["Some of these results are doubtful; see the notes after them."], "at_300_k_w_per_m_k": 1.14, "along_x_y_and_z_at_300_k_w_per_m_k": [1.1, 1.2, 1.13], "by_temperature_w_per_m_k": {"100 K": 0.536, "150 K": 0.771, "200 K": 0.939, "250 K": 1.06, "300 K": 1.14, "400 K": 1.25, "500 K": 1.3, "600 K": 1.34}, "notes_on_the_results": {"cautions": ["In this cell, some interpolated modes away from Γ are imaginary, and are left out."]}}, "dielectric_response": {"method": "Perturbation theory in r²SCAN+rVV10 by our DFT code, on a shifted 2×2×2 mesh, with the ions' part from the harmonic modes at Γ. One soft mode can dominate that part in a cell.", "known_error": "These weren't themselves checked against measurements. In 356 oxide cells both constants were a median 2% above those of a method in VASP, whose static constant erred by about 25% against measured oxides. That one was 1.6 to 1.8 times too high for five of nine films with much La or Zr, and only 0.4 to 0.6 of the four highest measured constants, those of Nb₂O₅, SrTa₂O₆, LaLuO₃ and a bismuth borate.", "electronic_dielectric_constant": 5.18, "static_dielectric_constant": 29.0, "mean_born_charges_e": {"O": -2.64, "Ti": 5.11, "Zr": 5.42}}, "run_times": ["r²SCAN+rVV10 relaxation, perturbation theory with a field and Allen–Feldman sums in our DFT code (99 atoms): 465 s on 16 vCPUs (AMD EPYC)."]}